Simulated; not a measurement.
{"formula": "LiCa2NpN4", "space_group": "I4/mmm", "property": "effective masses", "method": {"name": "r²SCAN without spin–orbit coupling or phonons, as the bare bands' conductivity masses, averaged over each edge's carriers at 300 K", "program": "The DFT code and BoltzTraP2 26.3.1"}, "notes": ["A carrier's mass is the harmonic mean over directions.", "The distance to the next band is the least at one k-point, among the states within 0.1 eV of the edge.", "Values are capped at 50 mₑ. A heavier mass is only rough, and the interpolation's noise can make it far too light.", "In reality an actinide's 5f bands are much changed by spin–orbit coupling and by correlation, which are left out, so the figures for any edge that is made of them are only a rough guide.", "Coordinates of k are in the reciprocal axes of the conventional cell.", "The remaining notes are on the crystal's structure and ground state.", "The ground state's two gaps alone don't show whether spin–orbit coupling has inverted the bands.", "With spin–orbit coupling a gap in r²SCAN is usually too narrow, unless the bands are inverted, so it needn't be nearer the real one than the gap without."], "caution": "Some of these results are doubtful; see the notes after them.", "structure": {"cell": {"a": 4.583, "c": 10.288}, "sites": [["Li", "2a", 0, 0, 0], ["Ca", "4d", 0, 0.5, 0.25], ["Np", "2b", 0, 0, 0.5], ["N", "4c", 0, 0.5, 0], ["N", "4e", 0, 0, 0.3124]], "relaxed_in": "r²SCAN", "starting_structure": "a calculated one from the Alexandria database"}, "values": {"electron_mass_mₑ": 6.5, "electron_masses_by_direction_mₑ": {"in the ab plane": 7.4, "along c": 5.2}, "electron_density_of_states_mass_mₑ": 7.1, "effective_density_of_conduction_states_at_300_K_per_cm3": 4.7e+20, "conduction_bottom_at": "zone-boundary point k = (0.5, 0.5, 0)", "distance_to_the_next_conduction_band_eV": 0.09, "hole_mass_mₑ": 0.39, "hole_masses_by_direction_mₑ": {"in the ab plane": 0.26, "along c": "over 50"}, "hole_density_of_states_mass_mₑ": 1.6, "effective_density_of_valence_states_at_300_K_per_cm3": 4.8e+19, "valence_top_at": "zone-boundary point k = (0.5, 0.5, 0)", "distance_to_the_next_valence_band_eV": 0.67}, "ground_state": {"method": "r²SCAN", "program": "dft", "energy_above_hull_meV_per_atom": 63, "magnetic_order": "none"}, "notes_on_the_results": {"notes": ["Holes, whose edge lies at the zone-boundary point k = (0.5, 0.5, 0): 0.26 mₑ in the ab plane and 1700 along c, with a harmonic mean of 0.39. Their density-of-states mass, with all bands and valleys, is 1.55 mₑ. At the edge's own wavevector, the next band lies 0.75 eV lower. Among the states within 0.1 eV of the edge, that vertical distance falls to about 0.67 eV.", "The gap of these bands, 0.31 eV, is well under HSE06's with spin–orbit coupling, 0.57, so a light band's mass is probably too light.", "The remaining notes are on the crystal's structure and ground state.", "In r²SCAN, a gap as narrow as this crystal's is often half the real one, or less."], "on_the_method": {"known_error": "We have no test on bands as narrow as its electrons', whose masses depend strongly on the functional, and whose real carriers often hop as small polarons."}}, "run_times": {"this_property": ["r²SCAN single point with band energies, 4 runs (8 atoms, 200 k-points): from 8 s (bands at 60 k-points) to 38 s (bands at 243 k-points) on 4 vCPUs (Intel Xeon), summing to 64 s.", "r²SCAN single point with band energies, 2 runs (8 atoms, 200 k-points, bands at 320 k-points): 5 to 9 s each on 16 vCPUs.", "BoltzTraP2, band interpolation and Boltzmann transport (8 atoms, 5 bands, 484 irreducible k-points): 27 s on 4 vCPUs (Intel Xeon).", "Together these used 9.8 vCPU-minutes."]}}